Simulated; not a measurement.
{"formula": "Li3Sc3ZrS8", "space_group": "R-3m", "property": "electric field gradients and quadrupole couplings", "method": {"name": "r²SCAN", "program": "dft", "known_error": "In our tests on 74 crystals, 83 quadrupole couplings of various elements lay typically 10% from the measured ones, and within 25% four times in five, though small ones can be far off."}, "notes": ["The gradients are for atoms at rest. Vzz is the tensor's principal value of largest size. A coupling is the size of eQVzz/h, for the isotope's tabulated quadrupole moment Q (Stone, IAEA, INDC(NDS)-0833, 2021). A site's number counts its element's sites in the structure's order.", "The remaining notes are on the crystal's structure and ground state.", "The gap in r²SCAN is typically 20 to 30% too narrow, by our tests."], "values": {"sites": {"Li": {"Vzz_1e21_V_per_m2": 0.015, "asymmetry": 0.7, "isotope": "7Li", "quadrupole_coupling_size_MHz": 0.014, "highest_NQR_line_MHz": 0.008}, "Sc": {"Vzz_1e21_V_per_m2": 0.063, "asymmetry": 0.72, "Vzz_axis": "at right angles to c", "isotope": "45Sc", "quadrupole_coupling_size_MHz": 0.335, "highest_NQR_line_MHz": 0.068}, "Zr": {"Vzz_1e21_V_per_m2": 0.27, "asymmetry": 0.0, "isotope": "91Zr", "quadrupole_coupling_size_MHz": 1.15, "highest_NQR_line_MHz": 0.344}, "S1": {"Vzz_1e21_V_per_m2": -0.158, "asymmetry": 0.0, "isotope": "33S", "quadrupole_coupling_size_MHz": 0.265, "highest_NQR_line_MHz": 0.132}, "S2": {"Vzz_1e21_V_per_m2": -1.16, "asymmetry": 0.0, "isotope": "33S", "quadrupole_coupling_size_MHz": 1.94, "highest_NQR_line_MHz": 0.972}}}, "structure": {"cell": {"a": 7.387, "c": 18.325}, "sites": [["Li", "9d", 0.5, 0, 0.5], ["Sc", "9e", 0.5, 0, 0], ["Zr", "3a", 0, 0, 0], ["S", "6c", 0, 0, 0.2537], ["S", "18h", 0.1656, 0.8344, 0.079]], "relaxed_in": "r²SCAN", "starting_structure": "a calculated one from the Alexandria database"}, "ground_state": {"method": "r²SCAN", "program": "dft", "energy_above_hull_meV_per_atom": 5, "magnetic_order": "none"}, "run_times": {"this_property": ["r²SCAN single point with electric field gradients (15 atoms, 5×5×5 k-mesh): 22 s on 4 vCPUs (Intel Xeon)."]}}